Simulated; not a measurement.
{"formula": "C8H16CuN2O5", "space_group": "Pmmn", "property": "effective masses", "method": {"name": "r²SCAN+rVV10 without spin–orbit coupling or phonons, as the bare bands' conductivity masses, averaged over each edge's carriers at 300 K", "program": "The DFT code and BoltzTraP2 26.3.1", "known_error": "We have no test on magnets or on bands as narrow as its electrons' and holes', whose masses depend strongly on the functional, and whose real carriers often hop as small polarons."}, "notes": ["A carrier's mass is the harmonic mean over directions.", "The distance to the next band is the least at one k-point, among the states within 0.1 eV of the edge.", "The moments are held in their order, which a real crystal may have lost at 300 K. Another order, even of nearly the same energy, can halve or double a heavy mass.", "Values are capped at 50 mₑ. A heavier mass is only rough, and the interpolation's noise can make it far too light.", "The remaining notes are on the crystal's structure and ground state.", "r²SCAN binds monovalent Cu in oxides too weakly against divalent Cu and the metal, by about 0.1 eV for each Cu atom in our test against measurement. So it makes Cu₂O unstable against CuO and Cu, though the real one is stable.", "Without a U, the gap in r²SCAN+rVV10 of a compound with moments on an open d shell can be several times too narrow.", "r²SCAN+rVV10 can choose the wrong magnetic order, or give one to a crystal that really has none."], "caution": "Some of these results are doubtful; see the notes after them.", "values": {"electron_mass_mₑ": 27, "electron_masses_by_direction_mₑ": {"along b": 13, "along c": "over 50", "along a": "over 50"}, "electron_density_of_states_mass_mₑ": 10, "effective_density_of_conduction_states_at_300_K_per_cm3": 8e+20, "distance_to_the_next_conduction_band_of_its_spin_eV": 0.0, "hole_mass_mₑ": 4.4, "hole_masses_by_direction_mₑ": {"along a": 1.9, "along b": 11, "along c": 20}, "hole_density_of_states_mass_mₑ": 5.3, "effective_density_of_valence_states_at_300_K_per_cm3": 3e+20, "distance_to_the_next_valence_band_of_its_spin_eV": 0.0}, "structure": {"origin_choice": 2, "cell": {"a": 6.731, "b": 11.787, "c": 6.244}, "sites": [["N", "4f", 0.5583, 0.25, 0.1601], ["H", "4e", 0.25, 0.1833, 0.7184], ["H", "4e", 0.25, 0.5644, 0.3576], ["H", "8g", 0.0731, 0.6497, 0.1134], ["H", "8g", 0.0807, 0.5732, 0.8707], ["H", "8g", 0.0749, 0.6751, 0.5381], ["Cu", "2a", 0.25, 0.25, 0.1666], ["C", "4e", 0.25, 0.0282, 0.3859], ["C", "4f", 0.6348, 0.25, 0.3821], ["C", "8g", 0.1353, 0.6483, 0.9523], ["O", "2a", 0.25, 0.25, 0.8126], ["O", "4e", 0.25, 0.0613, 0.5744], ["O", "4e", 0.25, 0.0855, 0.2143]], "relaxed_in": "r²SCAN+rVV10", "starting_structure": "a measured one from the Crystallography Open Database"}, "ground_state": {"method": "r²SCAN+rVV10", "program": "dft", "energy_above_hull_meV_per_atom": 181, "magnetic_order": "antiferromagnetic"}, "notes_on_the_results": {"notes": ["Electrons: 12.7 mₑ along b, 58 along c and 70 along a, with a harmonic mean of 27.2. Their density-of-states mass, with all bands and valleys, is 10.0 mₑ. At the edge's own wavevector, the next band of its spin lies 0.09 eV higher. Among the states within 0.1 eV of the edge, that vertical distance falls to zero.", "The gap of these bands, 1.53 eV, is well under HSE06's, 3.50, but HSE06 can overstate the gaps of such compounds, so either may be the nearer.", "The magnetic cell is twice as large as the crystal's primitive cell. That folds the bands, so the next band can be the same one, brought from another wavevector.", "The remaining notes are on the crystal's structure and ground state.", "Its volume ends 6% smaller than in the measured structure from which it began. The calculation leaves out thermal and zero-point expansion."]}, "run_times": {"this_property": ["r²SCAN+rVV10 single point with band energies, 7 runs (128 atoms, 48 k-points, spin-polarised): from 1.9 min (bands at 22 k-points) to 5.6 min (bands at 160 k-points) on 16 vCPUs (AMD EPYC), summing to 32 min.", "BoltzTraP2, band interpolation and Boltzmann transport (128 atoms, 12 bands, 336 irreducible k-points): 3 s on 4 vCPUs (Intel Xeon).", "Together these used 8.5 vCPU-hours."]}}